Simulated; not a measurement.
{"series": "O K edges: oxygen vacancies in amorphous In–Zn oxide (In:Zn = 1:3)", "what_changes": "the site", "about": "These values are gathered from the members' own records, and the series may have further members that aren't given here. A pair of members is compared in the methods that have both. The methods disagree on it if two put it in opposite orders, each by more than any stated margin, and it's otherwise too close to tell if one is within that margin. Signs are counted likewise. A percentage is null where the mean size is within the margin. Agreement between methods doesn't show that they're right.", "quantities": [{"quantity": "the edge of the most changed O within 4 Å at charge 0, in eV", "methods_and_checks": ["Plane-wave PAW DFT in VASP 6.6.1, with the potentials In_d, Ga_d_GW, Zn, O and H, at 450 eV, in a periodic amorphous cell of about 72 metal atoms, made self-consistent at the one k-point (¼, ¼, ¼). Each run begins with a rough one in PBEsol, which in a charged cell gives a BRMIX warning, as it starts from neutral atoms. Every run is a single point at a structure that r²SCAN relaxed in our DFT code, in a cell that a learned potential had quenched. A defect's structure is a minimum from a search about one site. It needn't be the lowest there, nor its charge the stable one. The cell has one defect for about 100 O, and a uniform background cancels any charge. Its O are matched to the perfect film's by the least movement, which also names any vacant site, and a distance from the defect is from the nearest of that site and its H. The O K edge is the absorption of X-rays by one O's 1s electron, in the dipole approximation, as the mean of three polarisations. The cell is made self-consistent, without spin, with a whole 1s electron or half of one taken from that O and from the cell, in the meta-GGA r²SCAN or LAK. With that density held, the empty levels are found at four special k-points. A line's energy is its level, plus the cost in total energy of the whole hole in the same functional, plus one constant for each method, which puts crystalline ZnO's highest peak at 537.6 eV, the median of seven published spectra, which span 1.1 eV. Lines are Gaussians, 1 eV wide at half height, and there are no vibrations or excitations of a second electron. Everything is for 528 to 548 eV. The edge is where the cross-section first reaches 0.25 Mb, the mean energy is weighted by it, and a peak is a maximum that stands out by 3% of the highest. An initial-state shift is the depth of r²SCAN's 1s level with no hole, less the mean in the perfect cell. For that, the levels of the half of the atoms that lie furthest from the defect are aligned with the perfect cell's. The O is the hydroxyl's, or at a vacancy the one within 4 Å whose level the vacancy changes most, up or down. It's compared with the O at the same site of the perfect film. A film's spectrum would be the mean over all its O. In, Ga and Zn count as bonded to O within 2.65, 2.35 and 2.5 Å, and to H within 2.45, 2.2 and 2.25, and H to O within 1.3. At three sites in r²SCAN with a whole hole, a 3×3×3 mesh in place of the four k-points changed the cross-section by 1% on average, and moved the edge and peaks by at most 0.1 eV, though a faint peak can come or go. No larger cell was tried, and no second code has repeated a spectrum. Six measured peaks of crystalline β-Ga₂O₃, In₂O₃ and Mg(OH)₂ were compared with our nearest ones. On the scale that we had fixed beforehand, from the highest peaks of ZnO and MgO, r²SCAN's with a whole hole were 1.0 eV off on average, or 30% of the peaks' spacing, which misses our bar of 15%. That matched different peaks of MgO, so after seeing the spectra we set the scale here on ZnO alone. On it the miss is 0.5 eV (15%) with a whole hole in either functional, which is no fresh test. Half a hole does as well on the oxides, but gives no separate first peak in the hydroxide. The heights weren't checked, and we found no measured spectrum of a film like these or of a defect."], "members": [{"note": "Its form is shallow in r²SCAN, and may ionise in a larger cell.", "r²SCAN, whole hole": 532.0, "r²SCAN, half a hole": 531.83, "LAK, whole hole": 531.97}, {"note": "Its form relaxes to another structure in HSE06."}, {"member": "cell 1, site 91, O 131 (InZn3)", "note": "Its form is shallow in r²SCAN, and may ionise in a larger cell.", "r²SCAN, whole hole": 531.32}, {"note": "Its form is shallow in r²SCAN, and may ionise in a larger cell.", "r²SCAN, whole hole": 531.24, "r²SCAN, half a hole": 530.92}, {"note": "Its form is shallow in r²SCAN, and may ionise in a larger cell. Its form leaves a lasting rearrangement of the film.", "r²SCAN, whole hole": 531.68, "r²SCAN, half a hole": 531.26}, {"note": "Its form leaves a lasting rearrangement of the film."}, {"note": "Its form leaves a lasting rearrangement of the film."}, {"r²SCAN, half a hole": 531.35, "LAK, whole hole": 531.59}, {"member": "cell 3, site 128, O 73 (InZn3)", "r²SCAN, whole hole": 531.68, "r²SCAN, half a hole": 531.43, "LAK, whole hole": 531.57}, {"member": "cell 3, site 134, O 151 (InZn3)", "note": "Its form is shallow in r²SCAN, and may ionise in a larger cell.", "r²SCAN, half a hole": 531.31}, {"member": "cell 3, site 77, O 78 (In2Zn2)", "note": "Its form is shallow in r²SCAN, and may ionise in a larger cell.", "r²SCAN, whole hole": 531.71, "r²SCAN, half a hole": 531.39, "LAK, whole hole": 531.71}, {"member": "cell 4, site 100, O 76 (In3Zn)", "note": "Its form is shallow in r²SCAN, and may ionise in a larger cell.", "LAK, whole hole": 531.53}, {"member": "cell 4, site 120, O 86 (InZn3)", "note": "Its form is shallow in r²SCAN, and may ionise in a larger cell. Its form leaves a lasting rearrangement of the film.", "r²SCAN, whole hole": 531.58, "r²SCAN, half a hole": 531.2, "LAK, whole hole": 531.51}, {"note": "Its form leaves a lasting rearrangement of the film."}, {"member": "cell 4, site 77, O 135 (Zn4)", "note": "Its form is shallow in r²SCAN, and may ionise in a larger cell.", "r²SCAN, whole hole": 532.39, "r²SCAN, half a hole": 532.31, "LAK, whole hole": 532.33}, {"member": "cell 5, site 138, O 147 (In2Zn2)", "note": "Its form is shallow in r²SCAN, and may ionise in a larger cell.", "r²SCAN, whole hole": 531.66, "LAK, whole hole": 531.59}, {"member": "cell 6, site 104, O 100 (Zn4)", "note": "Its form is shallow in r²SCAN, and may ionise in a larger cell. Its form leaves a lasting rearrangement of the film.", "r²SCAN, whole hole": 531.8, "r²SCAN, half a hole": 531.47}, {"note": "Its form is shallow in r²SCAN, and may ionise in a larger cell.", "r²SCAN, half a hole": 531.42, "LAK, whole hole": 531.38}, {"member": "cell 6, site 74, O 138 (InZn3)", "note": "Its form is shallow in r²SCAN, and may ionise in a larger cell.", "r²SCAN, whole hole": 531.4, "r²SCAN, half a hole": 531.03, "LAK, whole hole": 531.3}, {"member": "cell 7, site 131, O 81 (InZn3)", "note": "Its form is shallow in r²SCAN, and may ionise in a larger cell.", "r²SCAN, whole hole": 531.75, "r²SCAN, half a hole": 531.4}, {"member": "cell 7, site 83, O 77 (Zn4)", "note": "Its form is shallow in r²SCAN, and may ionise in a larger cell.", "r²SCAN, whole hole": 531.84, "r²SCAN, half a hole": 531.57}, {"member": "cell 7, site 93, O 92 (InZn3)", "note": "Its form leaves a lasting rearrangement of the film."}]}, {"quantity": "the mean energy of the most changed O within 4 Å at charge 0, in eV", "methods_and_checks": ["Plane-wave PAW DFT in VASP 6.6.1, with the potentials In_d, Ga_d_GW, Zn, O and H, at 450 eV, in a periodic amorphous cell of about 72 metal atoms, made self-consistent at the one k-point (¼, ¼, ¼). Each run begins with a rough one in PBEsol, which in a charged cell gives a BRMIX warning, as it starts from neutral atoms. Every run is a single point at a structure that r²SCAN relaxed in our DFT code, in a cell that a learned potential had quenched. A defect's structure is a minimum from a search about one site. It needn't be the lowest there, nor its charge the stable one. The cell has one defect for about 100 O, and a uniform background cancels any charge. Its O are matched to the perfect film's by the least movement, which also names any vacant site, and a distance from the defect is from the nearest of that site and its H. The O K edge is the absorption of X-rays by one O's 1s electron, in the dipole approximation, as the mean of three polarisations. The cell is made self-consistent, without spin, with a whole 1s electron or half of one taken from that O and from the cell, in the meta-GGA r²SCAN or LAK. With that density held, the empty levels are found at four special k-points. A line's energy is its level, plus the cost in total energy of the whole hole in the same functional, plus one constant for each method, which puts crystalline ZnO's highest peak at 537.6 eV, the median of seven published spectra, which span 1.1 eV. Lines are Gaussians, 1 eV wide at half height, and there are no vibrations or excitations of a second electron. Everything is for 528 to 548 eV. The edge is where the cross-section first reaches 0.25 Mb, the mean energy is weighted by it, and a peak is a maximum that stands out by 3% of the highest. An initial-state shift is the depth of r²SCAN's 1s level with no hole, less the mean in the perfect cell. For that, the levels of the half of the atoms that lie furthest from the defect are aligned with the perfect cell's. The O is the hydroxyl's, or at a vacancy the one within 4 Å whose level the vacancy changes most, up or down. It's compared with the O at the same site of the perfect film. A film's spectrum would be the mean over all its O. In, Ga and Zn count as bonded to O within 2.65, 2.35 and 2.5 Å, and to H within 2.45, 2.2 and 2.25, and H to O within 1.3. At three sites in r²SCAN with a whole hole, a 3×3×3 mesh in place of the four k-points changed the cross-section by 1% on average, and moved the edge and peaks by at most 0.1 eV, though a faint peak can come or go. No larger cell was tried, and no second code has repeated a spectrum. Six measured peaks of crystalline β-Ga₂O₃, In₂O₃ and Mg(OH)₂ were compared with our nearest ones. On the scale that we had fixed beforehand, from the highest peaks of ZnO and MgO, r²SCAN's with a whole hole were 1.0 eV off on average, or 30% of the peaks' spacing, which misses our bar of 15%. That matched different peaks of MgO, so after seeing the spectra we set the scale here on ZnO alone. On it the miss is 0.5 eV (15%) with a whole hole in either functional, which is no fresh test. Half a hole does as well on the oxides, but gives no separate first peak in the hydroxide. The heights weren't checked, and we found no measured spectrum of a film like these or of a defect."], "members": [{"note": "Its form is shallow in r²SCAN, and may ionise in a larger cell.", "r²SCAN, half a hole": 538.32}, {"note": "Its form relaxes to another structure in HSE06."}, {"member": "cell 1, site 91, O 131 (InZn3)", "note": "Its form is shallow in r²SCAN, and may ionise in a larger cell.", "r²SCAN, whole hole": 538.51, "r²SCAN, half a hole": 538.62, "LAK, whole hole": 538.47}, {"note": "Its form is shallow in r²SCAN, and may ionise in a larger cell.", "r²SCAN, whole hole": 538.15, "LAK, whole hole": 538.15}, {"note": "Its form is shallow in r²SCAN, and may ionise in a larger cell. Its form leaves a lasting rearrangement of the film.", "r²SCAN, whole hole": 538.67, "r²SCAN, half a hole": 538.77, "LAK, whole hole": 538.65}, {"note": "Its form leaves a lasting rearrangement of the film."}, {"r²SCAN, whole hole": 537.89, "r²SCAN, half a hole": 537.94, "LAK, whole hole": 537.86}, {"note": "Its form leaves a lasting rearrangement of the film.", "r²SCAN, whole hole": 538.15, "r²SCAN, half a hole": 538.2, "LAK, whole hole": 538.14}, {"r²SCAN, whole hole": 538.55, "r²SCAN, half a hole": 538.72, "LAK, whole hole": 538.53}, {"member": "cell 3, site 128, O 73 (InZn3)", "r²SCAN, whole hole": 538.7, "r²SCAN, half a hole": 538.85, "LAK, whole hole": 538.66}, {"member": "cell 3, site 134, O 151 (InZn3)", "note": "Its form is shallow in r²SCAN, and may ionise in a larger cell.", "r²SCAN, whole hole": 538.9, "r²SCAN, half a hole": 538.98, "LAK, whole hole": 538.88}, {"member": "cell 3, site 77, O 78 (In2Zn2)", "note": "Its form is shallow in r²SCAN, and may ionise in a larger cell.", "r²SCAN, whole hole": 538.76, "r²SCAN, half a hole": 538.97, "LAK, whole hole": 538.75}, {"member": "cell 4, site 100, O 76 (In3Zn)", "note": "Its form is shallow in r²SCAN, and may ionise in a larger cell.", "r²SCAN, whole hole": 538.17, "r²SCAN, half a hole": 538.25, "LAK, whole hole": 538.17}, {"member": "cell 4, site 120, O 86 (InZn3)", "note": "Its form is shallow in r²SCAN, and may ionise in a larger cell. Its form leaves a lasting rearrangement of the film.", "r²SCAN, whole hole": 538.39, "r²SCAN, half a hole": 538.57}, {"note": "Its form leaves a lasting rearrangement of the film.", "r²SCAN, whole hole": 538.37, "r²SCAN, half a hole": 538.54}, {"member": "cell 4, site 77, O 135 (Zn4)", "note": "Its form is shallow in r²SCAN, and may ionise in a larger cell.", "r²SCAN, whole hole": 538.87, "r²SCAN, half a hole": 539.1, "LAK, whole hole": 538.8}, {"member": "cell 5, site 138, O 147 (In2Zn2)", "note": "Its form is shallow in r²SCAN, and may ionise in a larger cell.", "r²SCAN, whole hole": 538.48, "r²SCAN, half a hole": 538.56, "LAK, whole hole": 538.44}, {"r²SCAN, whole hole": 538.5, "r²SCAN, half a hole": 538.63, "LAK, whole hole": 538.42}, {"r²SCAN, whole hole": 538.87, "r²SCAN, half a hole": 538.96, "LAK, whole hole": 538.81}, {"member": "cell 6, site 104, O 100 (Zn4)", "note": "Its form is shallow in r²SCAN, and may ionise in a larger cell. Its form leaves a lasting rearrangement of the film.", "r²SCAN, whole hole": 538.54, "r²SCAN, half a hole": 538.69, "LAK, whole hole": 538.47}, {"note": "Its form is shallow in r²SCAN, and may ionise in a larger cell.", "r²SCAN, whole hole": 539.03, "r²SCAN, half a hole": 539.09, "LAK, whole hole": 538.96}, {"r²SCAN, whole hole": 538.72, "r²SCAN, half a hole": 538.88, "LAK, whole hole": 538.62}, {"member": "cell 6, site 74, O 138 (InZn3)", "note": "Its form is shallow in r²SCAN, and may ionise in a larger cell.", "r²SCAN, whole hole": 538.52, "r²SCAN, half a hole": 538.48, "LAK, whole hole": 538.46}, {"r²SCAN, whole hole": 538.27, "LAK, whole hole": 538.25}, {"member": "cell 7, site 131, O 81 (InZn3)", "note": "Its form is shallow in r²SCAN, and may ionise in a larger cell.", "r²SCAN, whole hole": 539.06, "r²SCAN, half a hole": 539.16, "LAK, whole hole": 539.03}, {"member": "cell 7, site 83, O 77 (Zn4)", "note": "Its form is shallow in r²SCAN, and may ionise in a larger cell.", "r²SCAN, whole hole": 538.55, "r²SCAN, half a hole": 538.7, "LAK, whole hole": 538.47}, {"member": "cell 7, site 93, O 92 (InZn3)", "note": "Its form leaves a lasting rearrangement of the film.", "r²SCAN, whole hole": 538.29}]}, {"quantity": "the change from the perfect film in the edge of the most changed O within 4 Å at charge 0, in eV", "methods_and_checks": ["Plane-wave PAW DFT in VASP 6.6.1, with the potentials In_d, Ga_d_GW, Zn, O and H, at 450 eV, in a periodic amorphous cell of about 72 metal atoms, made self-consistent at the one k-point (¼, ¼, ¼). Each run begins with a rough one in PBEsol, which in a charged cell gives a BRMIX warning, as it starts from neutral atoms. Every run is a single point at a structure that r²SCAN relaxed in our DFT code, in a cell that a learned potential had quenched. A defect's structure is a minimum from a search about one site. It needn't be the lowest there, nor its charge the stable one. The cell has one defect for about 100 O, and a uniform background cancels any charge. Its O are matched to the perfect film's by the least movement, which also names any vacant site, and a distance from the defect is from the nearest of that site and its H. The O K edge is the absorption of X-rays by one O's 1s electron, in the dipole approximation, as the mean of three polarisations. The cell is made self-consistent, without spin, with a whole 1s electron or half of one taken from that O and from the cell, in the meta-GGA r²SCAN or LAK. With that density held, the empty levels are found at four special k-points. A line's energy is its level, plus the cost in total energy of the whole hole in the same functional, plus one constant for each method, which puts crystalline ZnO's highest peak at 537.6 eV, the median of seven published spectra, which span 1.1 eV. Lines are Gaussians, 1 eV wide at half height, and there are no vibrations or excitations of a second electron. Everything is for 528 to 548 eV. The edge is where the cross-section first reaches 0.25 Mb, the mean energy is weighted by it, and a peak is a maximum that stands out by 3% of the highest. An initial-state shift is the depth of r²SCAN's 1s level with no hole, less the mean in the perfect cell. For that, the levels of the half of the atoms that lie furthest from the defect are aligned with the perfect cell's. The O is the hydroxyl's, or at a vacancy the one within 4 Å whose level the vacancy changes most, up or down. It's compared with the O at the same site of the perfect film. A film's spectrum would be the mean over all its O. In, Ga and Zn count as bonded to O within 2.65, 2.35 and 2.5 Å, and to H within 2.45, 2.2 and 2.25, and H to O within 1.3. At three sites in r²SCAN with a whole hole, a 3×3×3 mesh in place of the four k-points changed the cross-section by 1% on average, and moved the edge and peaks by at most 0.1 eV, though a faint peak can come or go. No larger cell was tried, and no second code has repeated a spectrum. Six measured peaks of crystalline β-Ga₂O₃, In₂O₃ and Mg(OH)₂ were compared with our nearest ones. On the scale that we had fixed beforehand, from the highest peaks of ZnO and MgO, r²SCAN's with a whole hole were 1.0 eV off on average, or 30% of the peaks' spacing, which misses our bar of 15%. That matched different peaks of MgO, so after seeing the spectra we set the scale here on ZnO alone. On it the miss is 0.5 eV (15%) with a whole hole in either functional, which is no fresh test. Half a hole does as well on the oxides, but gives no separate first peak in the hydroxide. The heights weren't checked, and we found no measured spectrum of a film like these or of a defect."], "members": [{"note": "Its form is shallow in r²SCAN, and may ionise in a larger cell.", "r²SCAN, half a hole": -0.18, "LAK, whole hole": -0.12}, {"note": "Its form relaxes to another structure in HSE06.", "r²SCAN, whole hole": -0.87, "r²SCAN, half a hole": -1.02, "LAK, whole hole": -0.94}, {"member": "cell 1, site 91, O 131 (InZn3)", "note": "Its form is shallow in r²SCAN, and may ionise in a larger cell.", "r²SCAN, whole hole": 0.01, "r²SCAN, half a hole": -0.05, "LAK, whole hole": 0.01}, {"note": "Its form is shallow in r²SCAN, and may ionise in a larger cell.", "r²SCAN, whole hole": -0.51, "r²SCAN, half a hole": -0.57, "LAK, whole hole": -0.51}, {"note": "Its form is shallow in r²SCAN, and may ionise in a larger cell. Its form leaves a lasting rearrangement of the film.", "r²SCAN, whole hole": -0.21, "r²SCAN, half a hole": -0.43, "LAK, whole hole": -0.21}, {"note": "Its form leaves a lasting rearrangement of the film.", "r²SCAN, whole hole": -0.04, "r²SCAN, half a hole": -0.15, "LAK, whole hole": -0.06}, {"r²SCAN, whole hole": -0.39, "LAK, whole hole": -0.46}, {"note": "Its form leaves a lasting rearrangement of the film.", "r²SCAN, whole hole": -0.53, "r²SCAN, half a hole": -0.59, "LAK, whole hole": -0.54}, {"r²SCAN, whole hole": -0.23, "r²SCAN, half a hole": -0.28, "LAK, whole hole": -0.21}, {"member": "cell 3, site 128, O 73 (InZn3)", "r²SCAN, whole hole": -0.47, "r²SCAN, half a hole": -0.63, "LAK, whole hole": -0.49}, {"member": "cell 3, site 134, O 151 (InZn3)", "note": "Its form is shallow in r²SCAN, and may ionise in a larger cell.", "r²SCAN, whole hole": -0.08, "r²SCAN, half a hole": -0.16, "LAK, whole hole": -0.07}, {"member": "cell 3, site 77, O 78 (In2Zn2)", "note": "Its form is shallow in r²SCAN, and may ionise in a larger cell.", "r²SCAN, whole hole": -0.46, "r²SCAN, half a hole": -0.77, "LAK, whole hole": -0.53}, {"member": "cell 4, site 100, O 76 (In3Zn)", "note": "Its form is shallow in r²SCAN, and may ionise in a larger cell.", "r²SCAN, whole hole": -0.37, "r²SCAN, half a hole": -0.53, "LAK, whole hole": -0.38}, {"member": "cell 4, site 120, O 86 (InZn3)", "note": "Its form is shallow in r²SCAN, and may ionise in a larger cell. Its form leaves a lasting rearrangement of the film.", "r²SCAN, whole hole": -0.28, "r²SCAN, half a hole": -0.46, "LAK, whole hole": -0.27}, {"note": "Its form leaves a lasting rearrangement of the film.", "r²SCAN, whole hole": -0.2, "r²SCAN, half a hole": -0.16, "LAK, whole hole": -0.17}, {"member": "cell 4, site 77, O 135 (Zn4)", "note": "Its form is shallow in r²SCAN, and may ionise in a larger cell.", "r²SCAN, whole hole": -0.1, "r²SCAN, half a hole": -0.36, "LAK, whole hole": -0.09}, {"member": "cell 5, site 138, O 147 (In2Zn2)", "note": "Its form is shallow in r²SCAN, and may ionise in a larger cell.", "r²SCAN, half a hole": -0.3}, {"r²SCAN, half a hole": 0.1}, {"r²SCAN, whole hole": -0.04, "r²SCAN, half a hole": 0.24}, {"member": "cell 6, site 104, O 100 (Zn4)", "note": "Its form is shallow in r²SCAN, and may ionise in a larger cell. Its form leaves a lasting rearrangement of the film.", "r²SCAN, half a hole": -0.18, "LAK, whole hole": -0.15}, {"note": "Its form is shallow in r²SCAN, and may ionise in a larger cell.", "r²SCAN, whole hole": -0.17, "r²SCAN, half a hole": -0.13, "LAK, whole hole": -0.2}, {"r²SCAN, whole hole": -0.16, "r²SCAN, half a hole": -0.2, "LAK, whole hole": -0.16}, {"member": "cell 6, site 74, O 138 (InZn3)", "note": "Its form is shallow in r²SCAN, and may ionise in a larger cell.", "r²SCAN, half a hole": -0.44, "LAK, whole hole": -0.33}, {"r²SCAN, whole hole": -0.39, "r²SCAN, half a hole": -0.41, "LAK, whole hole": -0.4}, {"member": "cell 7, site 131, O 81 (InZn3)", "note": "Its form is shallow in r²SCAN, and may ionise in a larger cell.", "r²SCAN, whole hole": 0.19, "r²SCAN, half a hole": 0.13, "LAK, whole hole": 0.15}, {"member": "cell 7, site 83, O 77 (Zn4)", "note": "Its form is shallow in r²SCAN, and may ionise in a larger cell.", "r²SCAN, whole hole": -0.64, "r²SCAN, half a hole": -0.97, "LAK, whole hole": -0.55}, {"member": "cell 7, site 93, O 92 (InZn3)", "note": "Its form leaves a lasting rearrangement of the film.", "r²SCAN, half a hole": 0.27, "LAK, whole hole": 0.3}]}, {"quantity": "the change from the perfect film in the mean energy of the most changed O within 4 Å at charge 0, in eV", "methods_and_checks": ["Plane-wave PAW DFT in VASP 6.6.1, with the potentials In_d, Ga_d_GW, Zn, O and H, at 450 eV, in a periodic amorphous cell of about 72 metal atoms, made self-consistent at the one k-point (¼, ¼, ¼). Each run begins with a rough one in PBEsol, which in a charged cell gives a BRMIX warning, as it starts from neutral atoms. Every run is a single point at a structure that r²SCAN relaxed in our DFT code, in a cell that a learned potential had quenched. A defect's structure is a minimum from a search about one site. It needn't be the lowest there, nor its charge the stable one. The cell has one defect for about 100 O, and a uniform background cancels any charge. Its O are matched to the perfect film's by the least movement, which also names any vacant site, and a distance from the defect is from the nearest of that site and its H. The O K edge is the absorption of X-rays by one O's 1s electron, in the dipole approximation, as the mean of three polarisations. The cell is made self-consistent, without spin, with a whole 1s electron or half of one taken from that O and from the cell, in the meta-GGA r²SCAN or LAK. With that density held, the empty levels are found at four special k-points. A line's energy is its level, plus the cost in total energy of the whole hole in the same functional, plus one constant for each method, which puts crystalline ZnO's highest peak at 537.6 eV, the median of seven published spectra, which span 1.1 eV. Lines are Gaussians, 1 eV wide at half height, and there are no vibrations or excitations of a second electron. Everything is for 528 to 548 eV. The edge is where the cross-section first reaches 0.25 Mb, the mean energy is weighted by it, and a peak is a maximum that stands out by 3% of the highest. An initial-state shift is the depth of r²SCAN's 1s level with no hole, less the mean in the perfect cell. For that, the levels of the half of the atoms that lie furthest from the defect are aligned with the perfect cell's. The O is the hydroxyl's, or at a vacancy the one within 4 Å whose level the vacancy changes most, up or down. It's compared with the O at the same site of the perfect film. A film's spectrum would be the mean over all its O. In, Ga and Zn count as bonded to O within 2.65, 2.35 and 2.5 Å, and to H within 2.45, 2.2 and 2.25, and H to O within 1.3. At three sites in r²SCAN with a whole hole, a 3×3×3 mesh in place of the four k-points changed the cross-section by 1% on average, and moved the edge and peaks by at most 0.1 eV, though a faint peak can come or go. No larger cell was tried, and no second code has repeated a spectrum. Six measured peaks of crystalline β-Ga₂O₃, In₂O₃ and Mg(OH)₂ were compared with our nearest ones. On the scale that we had fixed beforehand, from the highest peaks of ZnO and MgO, r²SCAN's with a whole hole were 1.0 eV off on average, or 30% of the peaks' spacing, which misses our bar of 15%. That matched different peaks of MgO, so after seeing the spectra we set the scale here on ZnO alone. On it the miss is 0.5 eV (15%) with a whole hole in either functional, which is no fresh test. Half a hole does as well on the oxides, but gives no separate first peak in the hydroxide. The heights weren't checked, and we found no measured spectrum of a film like these or of a defect."], "members": [{"note": "Its form is shallow in r²SCAN, and may ionise in a larger cell.", "r²SCAN, half a hole": -0.37}, {"note": "Its form relaxes to another structure in HSE06.", "r²SCAN, whole hole": -0.05, "r²SCAN, half a hole": -0.29, "LAK, whole hole": -0.07}, {"member": "cell 1, site 91, O 131 (InZn3)", "note": "Its form is shallow in r²SCAN, and may ionise in a larger cell.", "r²SCAN, whole hole": 0.13, "r²SCAN, half a hole": 0.08}, {"note": "Its form is shallow in r²SCAN, and may ionise in a larger cell.", "r²SCAN, whole hole": -0.05, "r²SCAN, half a hole": -0.2, "LAK, whole hole": -0.05}, {"note": "Its form is shallow in r²SCAN, and may ionise in a larger cell. Its form leaves a lasting rearrangement of the film.", "r²SCAN, whole hole": 0.1, "r²SCAN, half a hole": 0.0, "LAK, whole hole": 0.1}, {"note": "Its form leaves a lasting rearrangement of the film.", "r²SCAN, half a hole": -0.18, "LAK, whole hole": -0.16}, {"r²SCAN, whole hole": -0.18, "r²SCAN, half a hole": -0.27, "LAK, whole hole": -0.18}, {"note": "Its form leaves a lasting rearrangement of the film.", "r²SCAN, whole hole": 0.09, "r²SCAN, half a hole": 0.05, "LAK, whole hole": 0.11}, {"r²SCAN, whole hole": -0.06, "r²SCAN, half a hole": -0.17, "LAK, whole hole": -0.06}, {"member": "cell 3, site 128, O 73 (InZn3)", "r²SCAN, whole hole": 0.12, "r²SCAN, half a hole": 0.05, "LAK, whole hole": 0.13}, {"member": "cell 3, site 134, O 151 (InZn3)", "note": "Its form is shallow in r²SCAN, and may ionise in a larger cell.", "r²SCAN, whole hole": 0.02, "r²SCAN, half a hole": -0.06, "LAK, whole hole": 0.03}, {"member": "cell 3, site 77, O 78 (In2Zn2)", "note": "Its form is shallow in r²SCAN, and may ionise in a larger cell.", "r²SCAN, whole hole": -0.02, "r²SCAN, half a hole": -0.15, "LAK, whole hole": -0.02}, {"member": "cell 4, site 100, O 76 (In3Zn)", "note": "Its form is shallow in r²SCAN, and may ionise in a larger cell.", "r²SCAN, whole hole": -0.15, "r²SCAN, half a hole": -0.22}, {"member": "cell 4, site 120, O 86 (InZn3)", "note": "Its form is shallow in r²SCAN, and may ionise in a larger cell. Its form leaves a lasting rearrangement of the film.", "r²SCAN, whole hole": 0.13, "r²SCAN, half a hole": 0.13, "LAK, whole hole": 0.15}, {"note": "Its form leaves a lasting rearrangement of the film.", "r²SCAN, whole hole": -0.02, "r²SCAN, half a hole": 0.01, "LAK, whole hole": -0.01}, {"member": "cell 4, site 77, O 135 (Zn4)", "note": "Its form is shallow in r²SCAN, and may ionise in a larger cell.", "r²SCAN, whole hole": 0.08, "r²SCAN, half a hole": -0.02, "LAK, whole hole": 0.07}, {"member": "cell 5, site 138, O 147 (In2Zn2)", "note": "Its form is shallow in r²SCAN, and may ionise in a larger cell.", "r²SCAN, whole hole": -0.55, "r²SCAN, half a hole": -0.63, "LAK, whole hole": -0.53}, {"r²SCAN, whole hole": 0.1, "r²SCAN, half a hole": 0.04, "LAK, whole hole": 0.09}, {"r²SCAN, whole hole": -0.1, "r²SCAN, half a hole": -0.18, "LAK, whole hole": -0.1}, {"member": "cell 6, site 104, O 100 (Zn4)", "note": "Its form is shallow in r²SCAN, and may ionise in a larger cell. Its form leaves a lasting rearrangement of the film.", "r²SCAN, whole hole": -0.11, "r²SCAN, half a hole": -0.25, "LAK, whole hole": -0.13}, {"note": "Its form is shallow in r²SCAN, and may ionise in a larger cell.", "r²SCAN, whole hole": 0.01, "r²SCAN, half a hole": -0.07, "LAK, whole hole": 0.05}, {"r²SCAN, whole hole": 0.08, "r²SCAN, half a hole": 0.01, "LAK, whole hole": 0.08}, {"member": "cell 6, site 74, O 138 (InZn3)", "note": "Its form is shallow in r²SCAN, and may ionise in a larger cell.", "r²SCAN, whole hole": -0.02, "r²SCAN, half a hole": -0.19, "LAK, whole hole": -0.02}, {"r²SCAN, whole hole": 0.02, "r²SCAN, half a hole": -0.12, "LAK, whole hole": 0.01}, {"member": "cell 7, site 131, O 81 (InZn3)", "note": "Its form is shallow in r²SCAN, and may ionise in a larger cell.", "r²SCAN, whole hole": 0.13, "r²SCAN, half a hole": 0.02, "LAK, whole hole": 0.12}, {"member": "cell 7, site 83, O 77 (Zn4)", "note": "Its form is shallow in r²SCAN, and may ionise in a larger cell.", "r²SCAN, whole hole": -0.23, "r²SCAN, half a hole": -0.36, "LAK, whole hole": -0.22}, {"member": "cell 7, site 93, O 92 (InZn3)", "note": "Its form leaves a lasting rearrangement of the film.", "r²SCAN, whole hole": 0.01, "r²SCAN, half a hole": -0.08, "LAK, whole hole": 0.02}]}, {"quantity": "the edge of the most changed O within 4 Å at charge +2, in eV", "methods_and_checks": ["Plane-wave PAW DFT in VASP 6.6.1, with the potentials In_d, Ga_d_GW, Zn, O and H, at 450 eV, in a periodic amorphous cell of about 72 metal atoms, made self-consistent at the one k-point (¼, ¼, ¼). Each run begins with a rough one in PBEsol, which in a charged cell gives a BRMIX warning, as it starts from neutral atoms. Every run is a single point at a structure that r²SCAN relaxed in our DFT code, in a cell that a learned potential had quenched. A defect's structure is a minimum from a search about one site. It needn't be the lowest there, nor its charge the stable one. The cell has one defect for about 100 O, and a uniform background cancels any charge. Its O are matched to the perfect film's by the least movement, which also names any vacant site, and a distance from the defect is from the nearest of that site and its H. The O K edge is the absorption of X-rays by one O's 1s electron, in the dipole approximation, as the mean of three polarisations. The cell is made self-consistent, without spin, with a whole 1s electron or half of one taken from that O and from the cell, in the meta-GGA r²SCAN or LAK. With that density held, the empty levels are found at four special k-points. A line's energy is its level, plus the cost in total energy of the whole hole in the same functional, plus one constant for each method, which puts crystalline ZnO's highest peak at 537.6 eV, the median of seven published spectra, which span 1.1 eV. Lines are Gaussians, 1 eV wide at half height, and there are no vibrations or excitations of a second electron. Everything is for 528 to 548 eV. The edge is where the cross-section first reaches 0.25 Mb, the mean energy is weighted by it, and a peak is a maximum that stands out by 3% of the highest. An initial-state shift is the depth of r²SCAN's 1s level with no hole, less the mean in the perfect cell. For that, the levels of the half of the atoms that lie furthest from the defect are aligned with the perfect cell's. The O is the hydroxyl's, or at a vacancy the one within 4 Å whose level the vacancy changes most, up or down. It's compared with the O at the same site of the perfect film. A film's spectrum would be the mean over all its O. The initial-state shifts aren't corrected for the charged defect's periodic images or background. In, Ga and Zn count as bonded to O within 2.65, 2.35 and 2.5 Å, and to H within 2.45, 2.2 and 2.25, and H to O within 1.3. At three sites in r²SCAN with a whole hole, a 3×3×3 mesh in place of the four k-points changed the cross-section by 1% on average, and moved the edge and peaks by at most 0.1 eV, though a faint peak can come or go. No larger cell was tried, and no second code has repeated a spectrum. Six measured peaks of crystalline β-Ga₂O₃, In₂O₃ and Mg(OH)₂ were compared with our nearest ones. On the scale that we had fixed beforehand, from the highest peaks of ZnO and MgO, r²SCAN's with a whole hole were 1.0 eV off on average, or 30% of the peaks' spacing, which misses our bar of 15%. That matched different peaks of MgO, so after seeing the spectra we set the scale here on ZnO alone. On it the miss is 0.5 eV (15%) with a whole hole in either functional, which is no fresh test. Half a hole does as well on the oxides, but gives no separate first peak in the hydroxide. The heights weren't checked, and we found no measured spectrum of a film like these or of a defect."], "members": [{"note": "Its form leaves a lasting rearrangement of the film.", "r²SCAN, whole hole": 531.12, "r²SCAN, half a hole": 530.92}, {"member": "cell 1, site 89, O 107 (Zn4)", "r²SCAN, half a hole": 530.95, "LAK, whole hole": 531.08}, {"member": "cell 1, site 91, O 90 (InZn3)", "r²SCAN, whole hole": 531.77, "LAK, whole hole": 531.62}, {"member": "cell 1, site 94, O 123 (Zn4)", "r²SCAN, whole hole": 531.68, "r²SCAN, half a hole": 531.51}, {"note": "Its form lies over another that a wider search found at its site.", "LAK, whole hole": 531.59}, {"note": "Its form leaves a lasting rearrangement of the film.", "r²SCAN, whole hole": 531.57, "r²SCAN, half a hole": 531.36, "LAK, whole hole": 531.51}, {"note": "Its form leaves a lasting rearrangement of the film.", "r²SCAN, whole hole": 531.2, "r²SCAN, half a hole": 530.91, "LAK, whole hole": 531.12}, {"LAK, whole hole": 531.77}, {"note": "Its form leaves a lasting rearrangement of the film.", "r²SCAN, whole hole": 531.64, "r²SCAN, half a hole": 531.4, "LAK, whole hole": 531.51}, {"r²SCAN, whole hole": 531.69, "r²SCAN, half a hole": 531.38}, {"member": "cell 3, site 128, O 95 (InZn3)", "r²SCAN, whole hole": 531.51, "r²SCAN, half a hole": 531.31, "LAK, whole hole": 531.38}, {"member": "cell 3, site 134, O 105 (In2Zn2)", "r²SCAN, whole hole": 531.39, "LAK, whole hole": 531.35}, {"note": "Its form lies over another that a wider search found at its site.", "r²SCAN, whole hole": 531.43, "LAK, whole hole": 531.34}, {"member": "cell 4, site 100, O 96 (InZn3)", "note": "Its form lies over another that a wider search found at its site.", "r²SCAN, whole hole": 531.66, "r²SCAN, half a hole": 531.4}, {"member": "cell 4, site 100, from a later search, O 126 (In2Zn2)", "r²SCAN, half a hole": 531.36, "LAK, whole hole": 531.47}, {"member": "cell 4, site 120, O 76 (In2Zn)", "note": "Its form leaves a lasting rearrangement of the film.", "r²SCAN, whole hole": 530.9, "LAK, whole hole": 530.71}, {"note": "Its form leaves a lasting rearrangement of the film.", "r²SCAN, whole hole": 531.48, "r²SCAN, half a hole": 531.29, "LAK, whole hole": 531.37}, {"member": "cell 4, site 77, O 95 (InZn3)", "note": "Its form leaves a lasting rearrangement of the film. Its form lies over another that a wider search found at its site.", "r²SCAN, whole hole": 531.57, "r²SCAN, half a hole": 531.38, "LAK, whole hole": 531.46}, {"note": "Its form lies over another that a wider search found at its site.", "r²SCAN, half a hole": 531.56, "LAK, whole hole": 531.64}, {"member": "cell 5, site 112, from a later search, O 127 (Zn4)", "r²SCAN, whole hole": 531.96, "r²SCAN, half a hole": 531.8, "LAK, whole hole": 531.8}, {"member": "cell 5, site 138, O 101 (In3Zn)", "note": "Its form leaves a lasting rearrangement of the film.", "r²SCAN, whole hole": 530.91, "r²SCAN, half a hole": 530.69, "LAK, whole hole": 530.82}, {"r²SCAN, whole hole": 531.59, "r²SCAN, half a hole": 531.31, "LAK, whole hole": 531.39}, {"note": "Its form lies over another that a wider search found at its site.", "r²SCAN, whole hole": 531.64, "r²SCAN, half a hole": 531.47, "LAK, whole hole": 531.51}, {"member": "cell 5, site 93, from a later search, O 86 (InZn3)", "note": "Its form leaves a lasting rearrangement of the film."}, {"member": "cell 6, site 104, O 125 (InZn3)", "note": "Its form leaves a lasting rearrangement of the film.", "r²SCAN, half a hole": 531.56, "LAK, whole hole": 531.72}, {"member": "cell 6, site 133, O 105 (InZn3)", "r²SCAN, whole hole": 531.72, "LAK, whole hole": 531.59}, {"note": "Its form lies over another that a wider search found at its site.", "r²SCAN, whole hole": 531.88, "r²SCAN, half a hole": 531.68}, {"note": "Its form leaves a lasting rearrangement of the film.", "r²SCAN, whole hole": 531.88, "r²SCAN, half a hole": 531.66, "LAK, whole hole": 531.78}, {"member": "cell 6, site 74, O 138 (InZn3)", "note": "Its form lies over another that a wider search found at its site.", "LAK, whole hole": 531.84}, {"member": "cell 6, site 74, from a later search, O 138 (InZn3)", "r²SCAN, half a hole": 531.89, "LAK, whole hole": 531.96}, {"member": "cell 7, site 131, O 120 (InZn3)", "r²SCAN, whole hole": 531.59, "r²SCAN, half a hole": 531.34}, {"member": "cell 7, site 83, O 77 (Zn4)", "r²SCAN, whole hole": 531.69, "r²SCAN, half a hole": 531.58, "LAK, whole hole": 531.41}, {"member": "cell 7, site 93, O 143 (In2Zn2)", "r²SCAN, whole hole": 531.53, "r²SCAN, half a hole": 531.33, "LAK, whole hole": 531.46}]}, {"quantity": "the mean energy of the most changed O within 4 Å at charge +2, in eV", "methods_and_checks": ["Plane-wave PAW DFT in VASP 6.6.1, with the potentials In_d, Ga_d_GW, Zn, O and H, at 450 eV, in a periodic amorphous cell of about 72 metal atoms, made self-consistent at the one k-point (¼, ¼, ¼). Each run begins with a rough one in PBEsol, which in a charged cell gives a BRMIX warning, as it starts from neutral atoms. Every run is a single point at a structure that r²SCAN relaxed in our DFT code, in a cell that a learned potential had quenched. A defect's structure is a minimum from a search about one site. It needn't be the lowest there, nor its charge the stable one. The cell has one defect for about 100 O, and a uniform background cancels any charge. Its O are matched to the perfect film's by the least movement, which also names any vacant site, and a distance from the defect is from the nearest of that site and its H. The O K edge is the absorption of X-rays by one O's 1s electron, in the dipole approximation, as the mean of three polarisations. The cell is made self-consistent, without spin, with a whole 1s electron or half of one taken from that O and from the cell, in the meta-GGA r²SCAN or LAK. With that density held, the empty levels are found at four special k-points. A line's energy is its level, plus the cost in total energy of the whole hole in the same functional, plus one constant for each method, which puts crystalline ZnO's highest peak at 537.6 eV, the median of seven published spectra, which span 1.1 eV. Lines are Gaussians, 1 eV wide at half height, and there are no vibrations or excitations of a second electron. Everything is for 528 to 548 eV. The edge is where the cross-section first reaches 0.25 Mb, the mean energy is weighted by it, and a peak is a maximum that stands out by 3% of the highest. An initial-state shift is the depth of r²SCAN's 1s level with no hole, less the mean in the perfect cell. For that, the levels of the half of the atoms that lie furthest from the defect are aligned with the perfect cell's. The O is the hydroxyl's, or at a vacancy the one within 4 Å whose level the vacancy changes most, up or down. It's compared with the O at the same site of the perfect film. A film's spectrum would be the mean over all its O. The initial-state shifts aren't corrected for the charged defect's periodic images or background. In, Ga and Zn count as bonded to O within 2.65, 2.35 and 2.5 Å, and to H within 2.45, 2.2 and 2.25, and H to O within 1.3. At three sites in r²SCAN with a whole hole, a 3×3×3 mesh in place of the four k-points changed the cross-section by 1% on average, and moved the edge and peaks by at most 0.1 eV, though a faint peak can come or go. No larger cell was tried, and no second code has repeated a spectrum. Six measured peaks of crystalline β-Ga₂O₃, In₂O₃ and Mg(OH)₂ were compared with our nearest ones. On the scale that we had fixed beforehand, from the highest peaks of ZnO and MgO, r²SCAN's with a whole hole were 1.0 eV off on average, or 30% of the peaks' spacing, which misses our bar of 15%. That matched different peaks of MgO, so after seeing the spectra we set the scale here on ZnO alone. On it the miss is 0.5 eV (15%) with a whole hole in either functional, which is no fresh test. Half a hole does as well on the oxides, but gives no separate first peak in the hydroxide. The heights weren't checked, and we found no measured spectrum of a film like these or of a defect."], "members": [{"note": "Its form leaves a lasting rearrangement of the film.", "r²SCAN, whole hole": 538.42, "r²SCAN, half a hole": 538.44, "LAK, whole hole": 538.39}, {"member": "cell 1, site 89, O 107 (Zn4)", "r²SCAN, whole hole": 538.41, "r²SCAN, half a hole": 538.5, "LAK, whole hole": 538.37}, {"member": "cell 1, site 91, O 90 (InZn3)", "r²SCAN, whole hole": 538.61, "r²SCAN, half a hole": 538.68, "LAK, whole hole": 538.54}, {"member": "cell 1, site 94, O 123 (Zn4)", "r²SCAN, whole hole": 538.67, "r²SCAN, half a hole": 538.95, "LAK, whole hole": 538.57}, {"note": "Its form lies over another that a wider search found at its site.", "r²SCAN, whole hole": 538.21, "r²SCAN, half a hole": 538.29}, {"note": "Its form leaves a lasting rearrangement of the film.", "r²SCAN, whole hole": 538.13, "r²SCAN, half a hole": 538.21, "LAK, whole hole": 538.09}, {"note": "Its form leaves a lasting rearrangement of the film.", "r²SCAN, whole hole": 538.1, "LAK, whole hole": 538.09}, {"r²SCAN, whole hole": 538.69, "r²SCAN, half a hole": 538.83, "LAK, whole hole": 538.63}, {"note": "Its form leaves a lasting rearrangement of the film.", "r²SCAN, whole hole": 538.73, "r²SCAN, half a hole": 538.82, "LAK, whole hole": 538.65}, {"r²SCAN, whole hole": 538.0, "r²SCAN, half a hole": 537.99, "LAK, whole hole": 537.94}, {"member": "cell 3, site 128, O 95 (InZn3)", "r²SCAN, whole hole": 538.3, "LAK, whole hole": 538.22}, {"member": "cell 3, site 134, O 105 (In2Zn2)", "r²SCAN, whole hole": 538.8, "r²SCAN, half a hole": 538.97, "LAK, whole hole": 538.78}, {"note": "Its form lies over another that a wider search found at its site.", "r²SCAN, whole hole": 538.48, "r²SCAN, half a hole": 538.54, "LAK, whole hole": 538.42}, {"member": "cell 4, site 100, O 96 (InZn3)", "note": "Its form lies over another that a wider search found at its site.", "r²SCAN, whole hole": 538.76, "r²SCAN, half a hole": 538.9, "LAK, whole hole": 538.68}, {"member": "cell 4, site 100, from a later search, O 126 (In2Zn2)", "r²SCAN, whole hole": 538.43, "r²SCAN, half a hole": 538.51, "LAK, whole hole": 538.37}, {"member": "cell 4, site 120, O 76 (In2Zn)", "note": "Its form leaves a lasting rearrangement of the film.", "r²SCAN, whole hole": 538.43, "r²SCAN, half a hole": 538.5, "LAK, whole hole": 538.39}, {"note": "Its form leaves a lasting rearrangement of the film.", "r²SCAN, whole hole": 538.92, "r²SCAN, half a hole": 539.09, "LAK, whole hole": 538.84}, {"member": "cell 4, site 77, O 95 (InZn3)", "note": "Its form leaves a lasting rearrangement of the film. Its form lies over another that a wider search found at its site.", "r²SCAN, half a hole": 538.51, "LAK, whole hole": 538.34}, {"note": "Its form lies over another that a wider search found at its site.", "r²SCAN, whole hole": 538.43, "r²SCAN, half a hole": 538.56, "LAK, whole hole": 538.36}, {"member": "cell 5, site 112, from a later search, O 127 (Zn4)", "r²SCAN, whole hole": 538.64, "r²SCAN, half a hole": 538.85}, {"member": "cell 5, site 138, O 101 (In3Zn)", "note": "Its form leaves a lasting rearrangement of the film.", "r²SCAN, whole hole": 537.49, "r²SCAN, half a hole": 537.48, "LAK, whole hole": 537.5}, {"r²SCAN, whole hole": 538.37, "r²SCAN, half a hole": 538.52, "LAK, whole hole": 538.29}, {"note": "Its form lies over another that a wider search found at its site.", "r²SCAN, whole hole": 538.32, "r²SCAN, half a hole": 538.42, "LAK, whole hole": 538.3}, {"member": "cell 5, site 93, from a later search, O 86 (InZn3)", "note": "Its form leaves a lasting rearrangement of the film."}, {"member": "cell 6, site 104, O 125 (InZn3)", "note": "Its form leaves a lasting rearrangement of the film.", "r²SCAN, whole hole": 538.13, "r²SCAN, half a hole": 538.25, "LAK, whole hole": 538.08}, {"member": "cell 6, site 133, O 105 (InZn3)", "r²SCAN, whole hole": 538.55, "r²SCAN, half a hole": 538.74, "LAK, whole hole": 538.48}, {"note": "Its form lies over another that a wider search found at its site.", "r²SCAN, whole hole": 538.72, "r²SCAN, half a hole": 538.92, "LAK, whole hole": 538.66}, {"note": "Its form leaves a lasting rearrangement of the film.", "r²SCAN, whole hole": 538.77, "r²SCAN, half a hole": 538.98, "LAK, whole hole": 538.71}, {"member": "cell 6, site 74, O 138 (InZn3)", "note": "Its form lies over another that a wider search found at its site.", "r²SCAN, whole hole": 538.46, "r²SCAN, half a hole": 538.55, "LAK, whole hole": 538.37}, {"member": "cell 6, site 74, from a later search, O 138 (InZn3)", "r²SCAN, whole hole": 538.47, "LAK, whole hole": 538.39}, {"member": "cell 7, site 131, O 120 (InZn3)", "r²SCAN, whole hole": 538.37, "r²SCAN, half a hole": 538.47, "LAK, whole hole": 538.34}, {"member": "cell 7, site 83, O 77 (Zn4)", "r²SCAN, whole hole": 538.67, "r²SCAN, half a hole": 538.89, "LAK, whole hole": 538.57}, {"member": "cell 7, site 93, O 143 (In2Zn2)", "r²SCAN, whole hole": 538.03, "r²SCAN, half a hole": 538.07, "LAK, whole hole": 537.98}]}, {"quantity": "the change from the perfect film in the edge of the most changed O within 4 Å at charge +2, in eV", "methods_and_checks": ["Plane-wave PAW DFT in VASP 6.6.1, with the potentials In_d, Ga_d_GW, Zn, O and H, at 450 eV, in a periodic amorphous cell of about 72 metal atoms, made self-consistent at the one k-point (¼, ¼, ¼). Each run begins with a rough one in PBEsol, which in a charged cell gives a BRMIX warning, as it starts from neutral atoms. Every run is a single point at a structure that r²SCAN relaxed in our DFT code, in a cell that a learned potential had quenched. A defect's structure is a minimum from a search about one site. It needn't be the lowest there, nor its charge the stable one. The cell has one defect for about 100 O, and a uniform background cancels any charge. Its O are matched to the perfect film's by the least movement, which also names any vacant site, and a distance from the defect is from the nearest of that site and its H. The O K edge is the absorption of X-rays by one O's 1s electron, in the dipole approximation, as the mean of three polarisations. The cell is made self-consistent, without spin, with a whole 1s electron or half of one taken from that O and from the cell, in the meta-GGA r²SCAN or LAK. With that density held, the empty levels are found at four special k-points. A line's energy is its level, plus the cost in total energy of the whole hole in the same functional, plus one constant for each method, which puts crystalline ZnO's highest peak at 537.6 eV, the median of seven published spectra, which span 1.1 eV. Lines are Gaussians, 1 eV wide at half height, and there are no vibrations or excitations of a second electron. Everything is for 528 to 548 eV. The edge is where the cross-section first reaches 0.25 Mb, the mean energy is weighted by it, and a peak is a maximum that stands out by 3% of the highest. An initial-state shift is the depth of r²SCAN's 1s level with no hole, less the mean in the perfect cell. For that, the levels of the half of the atoms that lie furthest from the defect are aligned with the perfect cell's. The O is the hydroxyl's, or at a vacancy the one within 4 Å whose level the vacancy changes most, up or down. It's compared with the O at the same site of the perfect film. A film's spectrum would be the mean over all its O. The initial-state shifts aren't corrected for the charged defect's periodic images or background. In, Ga and Zn count as bonded to O within 2.65, 2.35 and 2.5 Å, and to H within 2.45, 2.2 and 2.25, and H to O within 1.3. At three sites in r²SCAN with a whole hole, a 3×3×3 mesh in place of the four k-points changed the cross-section by 1% on average, and moved the edge and peaks by at most 0.1 eV, though a faint peak can come or go. No larger cell was tried, and no second code has repeated a spectrum. Six measured peaks of crystalline β-Ga₂O₃, In₂O₃ and Mg(OH)₂ were compared with our nearest ones. On the scale that we had fixed beforehand, from the highest peaks of ZnO and MgO, r²SCAN's with a whole hole were 1.0 eV off on average, or 30% of the peaks' spacing, which misses our bar of 15%. That matched different peaks of MgO, so after seeing the spectra we set the scale here on ZnO alone. On it the miss is 0.5 eV (15%) with a whole hole in either functional, which is no fresh test. Half a hole does as well on the oxides, but gives no separate first peak in the hydroxide. The heights weren't checked, and we found no measured spectrum of a film like these or of a defect."], "members": [{"note": "Its form leaves a lasting rearrangement of the film.", "r²SCAN, whole hole": -0.75, "r²SCAN, half a hole": -0.81, "LAK, whole hole": -0.76}, {"member": "cell 1, site 89, O 107 (Zn4)", "r²SCAN, whole hole": -0.43, "r²SCAN, half a hole": -0.5, "LAK, whole hole": -0.48}, {"member": "cell 1, site 91, O 90 (InZn3)", "r²SCAN, whole hole": 0.15, "r²SCAN, half a hole": 0.13, "LAK, whole hole": 0.09}, {"member": "cell 1, site 94, O 123 (Zn4)", "r²SCAN, whole hole": -0.63, "r²SCAN, half a hole": -0.71, "LAK, whole hole": -0.66}, {"note": "Its form lies over another that a wider search found at its site.", "r²SCAN, whole hole": 0.19, "r²SCAN, half a hole": 0.12, "LAK, whole hole": 0.15}, {"note": "Its form leaves a lasting rearrangement of the film.", "r²SCAN, whole hole": 0.11, "r²SCAN, half a hole": 0.04, "LAK, whole hole": 0.07}, {"note": "Its form leaves a lasting rearrangement of the film.", "r²SCAN, whole hole": -0.57, "r²SCAN, half a hole": -0.62, "LAK, whole hole": -0.62}, {"r²SCAN, whole hole": 0.22, "r²SCAN, half a hole": 0.23, "LAK, whole hole": 0.17}, {"note": "Its form leaves a lasting rearrangement of the film.", "r²SCAN, whole hole": -0.22, "r²SCAN, half a hole": -0.25, "LAK, whole hole": -0.29}, {"r²SCAN, whole hole": -0.06, "r²SCAN, half a hole": -0.15, "LAK, whole hole": -0.06}, {"member": "cell 3, site 128, O 95 (InZn3)", "r²SCAN, half a hole": 0.53, "LAK, whole hole": 0.44}, {"member": "cell 3, site 134, O 105 (In2Zn2)", "r²SCAN, whole hole": -0.29, "r²SCAN, half a hole": -0.32, "LAK, whole hole": -0.28}, {"note": "Its form lies over another that a wider search found at its site.", "r²SCAN, whole hole": -0.36, "r²SCAN, half a hole": -0.29, "LAK, whole hole": -0.41}, {"member": "cell 4, site 100, O 96 (InZn3)", "note": "Its form lies over another that a wider search found at its site.", "r²SCAN, whole hole": 0.07, "r²SCAN, half a hole": -0.01, "LAK, whole hole": -0.02}, {"member": "cell 4, site 100, from a later search, O 126 (In2Zn2)", "r²SCAN, whole hole": -0.25, "r²SCAN, half a hole": -0.27, "LAK, whole hole": -0.33}, {"member": "cell 4, site 120, O 76 (In2Zn)", "note": "Its form leaves a lasting rearrangement of the film.", "r²SCAN, whole hole": -1.01, "r²SCAN, half a hole": -1.07, "LAK, whole hole": -1.2}, {"note": "Its form leaves a lasting rearrangement of the film.", "r²SCAN, half a hole": -0.59, "LAK, whole hole": -0.64}, {"member": "cell 4, site 77, O 95 (InZn3)", "note": "Its form leaves a lasting rearrangement of the film. Its form lies over another that a wider search found at its site.", "r²SCAN, whole hole": -0.01, "r²SCAN, half a hole": -0.02, "LAK, whole hole": -0.08}, {"note": "Its form lies over another that a wider search found at its site.", "r²SCAN, half a hole": -0.17, "LAK, whole hole": -0.16}, {"member": "cell 5, site 112, from a later search, O 127 (Zn4)", "r²SCAN, whole hole": 0.06, "r²SCAN, half a hole": 0.07, "LAK, whole hole": 0.0}, {"member": "cell 5, site 138, O 101 (In3Zn)", "note": "Its form leaves a lasting rearrangement of the film.", "r²SCAN, whole hole": -0.54, "r²SCAN, half a hole": -0.57}, {"r²SCAN, whole hole": 0.08, "LAK, whole hole": 0.01}, {"note": "Its form lies over another that a wider search found at its site.", "r²SCAN, whole hole": 0.02, "r²SCAN, half a hole": 0.09, "LAK, whole hole": -0.08}, {"member": "cell 5, site 93, from a later search, O 86 (InZn3)", "note": "Its form leaves a lasting rearrangement of the film.", "r²SCAN, whole hole": -0.3}, {"member": "cell 6, site 104, O 125 (InZn3)", "note": "Its form leaves a lasting rearrangement of the film.", "r²SCAN, whole hole": 0.43, "r²SCAN, half a hole": 0.41, "LAK, whole hole": 0.43}, {"member": "cell 6, site 133, O 105 (InZn3)", "r²SCAN, whole hole": -0.15, "r²SCAN, half a hole": -0.13, "LAK, whole hole": -0.18}, {"note": "Its form lies over another that a wider search found at its site.", "r²SCAN, whole hole": -0.17, "r²SCAN, half a hole": -0.2, "LAK, whole hole": -0.17}, {"note": "Its form leaves a lasting rearrangement of the film.", "r²SCAN, whole hole": -0.17, "r²SCAN, half a hole": -0.22, "LAK, whole hole": -0.19}, {"member": "cell 6, site 74, O 138 (InZn3)", "note": "Its form lies over another that a wider search found at its site.", "r²SCAN, whole hole": 0.27, "r²SCAN, half a hole": 0.27, "LAK, whole hole": 0.2}, {"member": "cell 6, site 74, from a later search, O 138 (InZn3)", "r²SCAN, whole hole": 0.38, "r²SCAN, half a hole": 0.4, "LAK, whole hole": 0.32}, {"r²SCAN, half a hole": -0.07}, {"member": "cell 7, site 131, O 120 (InZn3)", "r²SCAN, whole hole": 0.02, "r²SCAN, half a hole": 0.07, "LAK, whole hole": 0.03}, {"member": "cell 7, site 83, O 77 (Zn4)", "r²SCAN, whole hole": -0.79, "r²SCAN, half a hole": -0.95, "LAK, whole hole": -0.89}, {"member": "cell 7, site 93, O 143 (In2Zn2)", "r²SCAN, whole hole": -0.27, "r²SCAN, half a hole": -0.32}]}, {"quantity": "the change from the perfect film in the mean energy of the most changed O within 4 Å at charge +2, in eV", "methods_and_checks": ["Plane-wave PAW DFT in VASP 6.6.1, with the potentials In_d, Ga_d_GW, Zn, O and H, at 450 eV, in a periodic amorphous cell of about 72 metal atoms, made self-consistent at the one k-point (¼, ¼, ¼). Each run begins with a rough one in PBEsol, which in a charged cell gives a BRMIX warning, as it starts from neutral atoms. Every run is a single point at a structure that r²SCAN relaxed in our DFT code, in a cell that a learned potential had quenched. A defect's structure is a minimum from a search about one site. It needn't be the lowest there, nor its charge the stable one. The cell has one defect for about 100 O, and a uniform background cancels any charge. Its O are matched to the perfect film's by the least movement, which also names any vacant site, and a distance from the defect is from the nearest of that site and its H. The O K edge is the absorption of X-rays by one O's 1s electron, in the dipole approximation, as the mean of three polarisations. The cell is made self-consistent, without spin, with a whole 1s electron or half of one taken from that O and from the cell, in the meta-GGA r²SCAN or LAK. With that density held, the empty levels are found at four special k-points. A line's energy is its level, plus the cost in total energy of the whole hole in the same functional, plus one constant for each method, which puts crystalline ZnO's highest peak at 537.6 eV, the median of seven published spectra, which span 1.1 eV. Lines are Gaussians, 1 eV wide at half height, and there are no vibrations or excitations of a second electron. Everything is for 528 to 548 eV. The edge is where the cross-section first reaches 0.25 Mb, the mean energy is weighted by it, and a peak is a maximum that stands out by 3% of the highest. An initial-state shift is the depth of r²SCAN's 1s level with no hole, less the mean in the perfect cell. For that, the levels of the half of the atoms that lie furthest from the defect are aligned with the perfect cell's. The O is the hydroxyl's, or at a vacancy the one within 4 Å whose level the vacancy changes most, up or down. It's compared with the O at the same site of the perfect film. A film's spectrum would be the mean over all its O. The initial-state shifts aren't corrected for the charged defect's periodic images or background. In, Ga and Zn count as bonded to O within 2.65, 2.35 and 2.5 Å, and to H within 2.45, 2.2 and 2.25, and H to O within 1.3. At three sites in r²SCAN with a whole hole, a 3×3×3 mesh in place of the four k-points changed the cross-section by 1% on average, and moved the edge and peaks by at most 0.1 eV, though a faint peak can come or go. No larger cell was tried, and no second code has repeated a spectrum. Six measured peaks of crystalline β-Ga₂O₃, In₂O₃ and Mg(OH)₂ were compared with our nearest ones. On the scale that we had fixed beforehand, from the highest peaks of ZnO and MgO, r²SCAN's with a whole hole were 1.0 eV off on average, or 30% of the peaks' spacing, which misses our bar of 15%. That matched different peaks of MgO, so after seeing the spectra we set the scale here on ZnO alone. On it the miss is 0.5 eV (15%) with a whole hole in either functional, which is no fresh test. Half a hole does as well on the oxides, but gives no separate first peak in the hydroxide. The heights weren't checked, and we found no measured spectrum of a film like these or of a defect."], "members": [{"note": "Its form leaves a lasting rearrangement of the film.", "r²SCAN, whole hole": -0.1, "LAK, whole hole": -0.08}, {"member": "cell 1, site 89, O 107 (Zn4)", "r²SCAN, whole hole": -0.33, "r²SCAN, half a hole": -0.37, "LAK, whole hole": -0.32}, {"member": "cell 1, site 91, O 90 (InZn3)", "r²SCAN, whole hole": -0.12, "r²SCAN, half a hole": -0.18, "LAK, whole hole": -0.15}, {"member": "cell 1, site 94, O 123 (Zn4)", "r²SCAN, whole hole": -0.25, "r²SCAN, half a hole": -0.26, "LAK, whole hole": -0.26}, {"note": "Its form lies over another that a wider search found at its site.", "r²SCAN, whole hole": 0.08, "r²SCAN, half a hole": 0.02, "LAK, whole hole": 0.05}, {"note": "Its form leaves a lasting rearrangement of the film.", "r²SCAN, whole hole": 0.01, "r²SCAN, half a hole": -0.05, "LAK, whole hole": -0.02}, {"note": "Its form leaves a lasting rearrangement of the film.", "r²SCAN, whole hole": -0.08, "r²SCAN, half a hole": -0.22, "LAK, whole hole": -0.08}, {"r²SCAN, whole hole": 0.1, "r²SCAN, half a hole": 0.07, "LAK, whole hole": 0.08}, {"note": "Its form leaves a lasting rearrangement of the film.", "r²SCAN, whole hole": 0.33, "r²SCAN, half a hole": 0.22, "LAK, whole hole": 0.3}, {"r²SCAN, whole hole": -0.25, "r²SCAN, half a hole": -0.39, "LAK, whole hole": -0.26}, {"member": "cell 3, site 128, O 95 (InZn3)", "r²SCAN, whole hole": -0.39, "r²SCAN, half a hole": -0.42, "LAK, whole hole": -0.38}, {"member": "cell 3, site 134, O 105 (In2Zn2)", "r²SCAN, whole hole": 0.28, "r²SCAN, half a hole": 0.27, "LAK, whole hole": 0.29}, {"note": "Its form lies over another that a wider search found at its site.", "r²SCAN, whole hole": -0.24, "r²SCAN, half a hole": -0.27, "LAK, whole hole": -0.26}, {"member": "cell 4, site 100, O 96 (InZn3)", "note": "Its form lies over another that a wider search found at its site.", "r²SCAN, whole hole": 0.18, "LAK, whole hole": 0.13}, {"member": "cell 4, site 100, from a later search, O 126 (In2Zn2)", "r²SCAN, whole hole": -0.13, "r²SCAN, half a hole": -0.29, "LAK, whole hole": -0.18}, {"member": "cell 4, site 120, O 76 (In2Zn)", "note": "Its form leaves a lasting rearrangement of the film.", "r²SCAN, whole hole": 0.11, "r²SCAN, half a hole": 0.03, "LAK, whole hole": 0.08}, {"note": "Its form leaves a lasting rearrangement of the film.", "r²SCAN, whole hole": 0.1, "r²SCAN, half a hole": 0.06, "LAK, whole hole": 0.07}, {"member": "cell 4, site 77, O 95 (InZn3)", "note": "Its form leaves a lasting rearrangement of the film. Its form lies over another that a wider search found at its site.", "r²SCAN, whole hole": -0.2, "r²SCAN, half a hole": -0.26, "LAK, whole hole": -0.21}, {"note": "Its form lies over another that a wider search found at its site.", "r²SCAN, half a hole": -0.37, "LAK, whole hole": -0.3}, {"member": "cell 5, site 112, from a later search, O 127 (Zn4)", "r²SCAN, whole hole": -0.09, "r²SCAN, half a hole": -0.07, "LAK, whole hole": -0.09}, {"member": "cell 5, site 138, O 101 (In3Zn)", "note": "Its form leaves a lasting rearrangement of the film.", "r²SCAN, whole hole": -1.03, "r²SCAN, half a hole": -1.16, "LAK, whole hole": -1.01}, {"r²SCAN, whole hole": -0.03, "r²SCAN, half a hole": -0.07, "LAK, whole hole": -0.04}, {"note": "Its form lies over another that a wider search found at its site.", "r²SCAN, whole hole": 0.22, "r²SCAN, half a hole": 0.17, "LAK, whole hole": 0.21}, {"member": "cell 5, site 93, from a later search, O 86 (InZn3)", "note": "Its form leaves a lasting rearrangement of the film.", "r²SCAN, whole hole": 0.08, "r²SCAN, half a hole": 0.01, "LAK, whole hole": 0.07}, {"member": "cell 6, site 104, O 125 (InZn3)", "note": "Its form leaves a lasting rearrangement of the film.", "r²SCAN, whole hole": -0.28, "r²SCAN, half a hole": -0.3, "LAK, whole hole": -0.29}, {"member": "cell 6, site 133, O 105 (InZn3)", "r²SCAN, whole hole": 0.03, "r²SCAN, half a hole": 0.04, "LAK, whole hole": 0.03}, {"note": "Its form lies over another that a wider search found at its site.", "LAK, whole hole": 0.15}, {"note": "Its form leaves a lasting rearrangement of the film.", "r²SCAN, whole hole": 0.19, "r²SCAN, half a hole": 0.19, "LAK, whole hole": 0.2}, {"member": "cell 6, site 74, O 138 (InZn3)", "note": "Its form lies over another that a wider search found at its site.", "r²SCAN, whole hole": 0.18, "r²SCAN, half a hole": 0.11}, {"member": "cell 6, site 74, from a later search, O 138 (InZn3)", "r²SCAN, whole hole": 0.2, "LAK, whole hole": 0.16}, {"member": "cell 7, site 131, O 120 (InZn3)", "r²SCAN, half a hole": -0.67}, {"member": "cell 7, site 83, O 77 (Zn4)", "r²SCAN, whole hole": -0.11, "r²SCAN, half a hole": -0.17, "LAK, whole hole": -0.12}, {"member": "cell 7, site 93, O 143 (In2Zn2)", "r²SCAN, whole hole": -0.24, "r²SCAN, half a hole": -0.28, "LAK, whole hole": -0.26}]}]}